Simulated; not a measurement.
{"formula": "Mg2RhSi3", "space_group": "P6_3/mmc", "property": "Bader charges", "method": {"name": "r²SCAN, with Bader's analysis of the density", "program": "our DFT code", "known_error": "In our tests on over 100 crystals, our DFT code's and VASP's mean charges of an element differed by 0.01 e in the median, and by about 0.3 e at most, in perchlorates, where our DFT code's match a calculation with all the electrons."}, "notes": ["A Bader charge is not an oxidation state: in a salt it's usually smaller, and in an alloy it also counts how the atoms share the space.", "Our own script averages the atoms' charges, and gives any maximum of the density on a bond between two like atoms of a non-metal or metalloid to those atoms.", "Electrons between the atoms, as in an electride, count as an atom's unless the density has a maximum there."], "structure": {"cell": {"a": 8.211, "c": 6.586}, "sites": [["Mg", "2b", 0, 0, 0.25], ["Mg", "6h", 0.474, 0.948, 0.25], ["Rh", "4f", "1/3", "2/3", 0.5326], ["Si", "12k", 0.1677, 0.3354, 0.5527]], "relaxed_in": "r²SCAN", "starting_structure": "a calculated one from the Open Quantum Materials Database"}, "values": {"mean_charges_e": {"Mg": 1.63, "Rh": -1.62, "Si": -0.55}, "mean_basin_volumes_Å3": {"Mg": 5.8, "Rh": 24.3, "Si": 20.1}}, "ground_state": {"method": "r²SCAN", "program": "our DFT code", "energy_above_hull_meV_per_atom": 124, "magnetic_order": "none"}, "run_times": {"this_property": ["Our DFT code, r²SCAN single point with Bader charges (24 atoms, 288 k-points): 26 s on 16 vCPUs (Intel Xeon)."]}}